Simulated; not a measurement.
{"formula": "Sm2SiO4Se", "space_group": "Pbcm", "property": "shifts of the vibrations at Γ with pressure", "method": {"name": "harmonic modes at Γ, from force constants by perturbation theory in r²SCAN, in cells with 2% less and more volume, with the shape and atoms relaxed", "program": "Our DFT code, with our own scripts for the modes and their slopes", "known_error": "In our tests on 14 insulators without moments, half of 62 measured slopes, all under 10 cm⁻¹ per GPa, were met within 0.4, and nine in ten within 1.1."}, "notes": ["A Grüneisen parameter is −d ln ν/d ln V, and a slope is that times the frequency over the bulk modulus, both at zero pressure and 0 K.", "Under 50 cm⁻¹ neither a Grüneisen parameter nor a slope counts as a value, since a small error in the forces can change them much.", "In our tests, two codes' Grüneisen parameters differed by up to 0.15 for lines above 170 cm⁻¹, and mostly by up to 0.4 for those from 90 to 150, and none under 90 was compared. For a line near 90 cm⁻¹ that pressure softens fast, they were −5.9 and −4.4.", "Polar modes are taken at their transverse frequencies.", "Our tests of these vibrations against measurement had no crystal with a partly filled 4f shell in the core.", "The remaining notes are on the crystal's structure and ground state.", "Sm is calculated as trivalent, with its 4f electrons held in the core, so their moment and levels are left out. Its PAW file is pslibrary's, regenerated with an added f projector that was set by agreement with VASP.", "Sm's empty 4f level may really lie below the conduction band, and narrow the gap.", "The gap in r²SCAN is usually too narrow, unless a real 4f level lies inside it."], "values": {"highest_mode_slope_cm-1_per_GPa": 5.5, "highest_mode_gruneisen_parameter": 0.65, "least_gruneisen_parameter_of_modes_from_50_cm-1": -0.9, "modes": [{"frequency_cm-1": 44, "symmetry": "B1u", "allowed_in": "infrared", "gruneisen_parameter": null, "slope_cm-1_per_GPa": null, "kinetic_energy_and_motion": "Sm 83%"}, {"frequency_cm-1": 57, "symmetry": "B2g", "allowed_in": "Raman", "gruneisen_parameter": -0.6, "slope_cm-1_per_GPa": -0.3, "kinetic_energy_and_motion": "Sm 74%, Se 23%"}, {"frequency_cm-1": 58, "symmetry": "B2u", "allowed_in": "infrared", "gruneisen_parameter": 2.4, "slope_cm-1_per_GPa": 1.2, "kinetic_energy_and_motion": "Se 53%, Sm 46%"}, {"frequency_cm-1": 65, "symmetry": "Ag", "allowed_in": "Raman", "gruneisen_parameter": 3.0, "slope_cm-1_per_GPa": 1.7, "kinetic_energy_and_motion": "Se 88%"}, {"frequency_cm-1": 66, "symmetry": "B1g", "allowed_in": "Raman", "gruneisen_parameter": -0.9, "slope_cm-1_per_GPa": -0.5, "kinetic_energy_and_motion": "Sm 94%"}, {"frequency_cm-1": 78, "symmetry": "B1g", "allowed_in": "Raman", "gruneisen_parameter": 0.6, "slope_cm-1_per_GPa": 0.4, "kinetic_energy_and_motion": "Sm 90%"}, {"frequency_cm-1": 90, "symmetry": "Au", "allowed_in": "neither Raman nor infrared", "gruneisen_parameter": 1.1, "slope_cm-1_per_GPa": 0.8, "kinetic_energy_and_motion": "Sm 72%, O 17%"}, {"frequency_cm-1": 97, "symmetry": "Ag", "allowed_in": "Raman", "gruneisen_parameter": 2.0, "slope_cm-1_per_GPa": 1.7, "kinetic_energy_and_motion": "Sm 88%"}, {"frequency_cm-1": 101, "symmetry": "B2u", "allowed_in": "infrared", "gruneisen_parameter": 1.3, "slope_cm-1_per_GPa": 1.1, "kinetic_energy_and_motion": "Sm 65%, Se 33%"}, {"frequency_cm-1": 105, "symmetry": "B3u", "allowed_in": "infrared", "gruneisen_parameter": 1.8, "slope_cm-1_per_GPa": 1.7, "kinetic_energy_and_motion": "Sm 68%, Se 28%"}, {"frequency_cm-1": 107, "symmetry": "B2u", "allowed_in": "infrared", "gruneisen_parameter": 1.8, "slope_cm-1_per_GPa": 1.6, "kinetic_energy_and_motion": "Sm 93%"}, {"frequency_cm-1": 112, "symmetry": "B2g", "allowed_in": "Raman", "gruneisen_parameter": 2.0, "slope_cm-1_per_GPa": 2.0, "kinetic_energy_and_motion": "Sm 92%"}, {"frequency_cm-1": 114, "symmetry": "B1g", "allowed_in": "Raman", "gruneisen_parameter": 1.3, "slope_cm-1_per_GPa": 1.3, "kinetic_energy_and_motion": "Se 92%"}, {"frequency_cm-1": 114, "symmetry": "Ag", "allowed_in": "Raman", "gruneisen_parameter": 1.0, "slope_cm-1_per_GPa": 1.0, "kinetic_energy_and_motion": "Sm 88%"}, {"frequency_cm-1": 115, "symmetry": "B3g", "allowed_in": "Raman", "gruneisen_parameter": 0.9, "slope_cm-1_per_GPa": 0.9, "kinetic_energy_and_motion": "Sm 70%"}, {"frequency_cm-1": 121, "symmetry": "B1u", "allowed_in": "infrared", "gruneisen_parameter": 1.0, "slope_cm-1_per_GPa": 1.1, "kinetic_energy_and_motion": "Sm 75%"}, {"frequency_cm-1": 129, "symmetry": "B2g", "allowed_in": "Raman", "gruneisen_parameter": 1.4, "slope_cm-1_per_GPa": 1.6, "kinetic_energy_and_motion": "Se 64%, Sm 29%"}, {"frequency_cm-1": 131, "symmetry": "B3u", "allowed_in": "infrared", "gruneisen_parameter": 0.7, "slope_cm-1_per_GPa": 0.8, "kinetic_energy_and_motion": "Se 63%, Sm 31%"}, {"frequency_cm-1": 132, "symmetry": "B1u", "allowed_in": "infrared", "gruneisen_parameter": 1.8, "slope_cm-1_per_GPa": 2.0, "kinetic_energy_and_motion": "Se 51%, Sm 44%"}, {"frequency_cm-1": 133, "symmetry": "B2u", "allowed_in": "infrared", "gruneisen_parameter": 1.3, "slope_cm-1_per_GPa": 1.5, "kinetic_energy_and_motion": "Sm 93%"}, {"frequency_cm-1": 133, "symmetry": "Au", "allowed_in": "neither Raman nor infrared", "gruneisen_parameter": 1.1, "slope_cm-1_per_GPa": 1.3, "kinetic_energy_and_motion": "Se 92%"}, {"frequency_cm-1": 134, "symmetry": "Ag", "allowed_in": "Raman", "gruneisen_parameter": 1.0, "slope_cm-1_per_GPa": 1.2, "kinetic_energy_and_motion": "Sm 79%"}, {"frequency_cm-1": 138, "symmetry": "Au", "allowed_in": "neither Raman nor infrared", "gruneisen_parameter": 2.2, "slope_cm-1_per_GPa": 2.7, "kinetic_energy_and_motion": "Sm 92%"}, {"frequency_cm-1": 139, "symmetry": "B1g", "allowed_in": "Raman", "gruneisen_parameter": 1.4, "slope_cm-1_per_GPa": 1.6, "kinetic_energy_and_motion": "Sm 81%"}, {"frequency_cm-1": 141, "symmetry": "B3g", "allowed_in": "Raman", "gruneisen_parameter": 1.5, "slope_cm-1_per_GPa": 1.8, "kinetic_energy_and_motion": "Se 57%, Sm 41%"}, {"frequency_cm-1": 153, "symmetry": "B2u", "allowed_in": "infrared", "gruneisen_parameter": 1.1, "slope_cm-1_per_GPa": 1.5, "kinetic_energy_and_motion": "Se 87%"}, {"frequency_cm-1": 154, "symmetry": "B2g", "allowed_in": "Raman", "gruneisen_parameter": 1.1, "slope_cm-1_per_GPa": 1.5, "kinetic_energy_and_motion": "Sm 90%"}, {"frequency_cm-1": 156, "symmetry": "Ag", "allowed_in": "Raman", "gruneisen_parameter": 0.9, "slope_cm-1_per_GPa": 1.2, "kinetic_energy_and_motion": "Se 84%"}, {"frequency_cm-1": 165, "symmetry": "B1g", "allowed_in": "Raman", "gruneisen_parameter": 0.6, "slope_cm-1_per_GPa": 0.8, "kinetic_energy_and_motion": "Se 73%, Sm 23%"}, {"frequency_cm-1": 169, "symmetry": "B1g", "allowed_in": "Raman", "gruneisen_parameter": 1.1, "slope_cm-1_per_GPa": 1.6, "kinetic_energy_and_motion": "Sm 90%"}, {"frequency_cm-1": 169, "symmetry": "B3u", "allowed_in": "infrared", "gruneisen_parameter": 0.5, "slope_cm-1_per_GPa": 0.7, "kinetic_energy_and_motion": "Se 80%, Sm 17%"}, {"frequency_cm-1": 179, "symmetry": "B3u", "allowed_in": "infrared", "gruneisen_parameter": 1.41, "slope_cm-1_per_GPa": 2.2, "kinetic_energy_and_motion": "Sm 93%"}, {"frequency_cm-1": 185, "symmetry": "B3g", "allowed_in": "Raman", "gruneisen_parameter": 0.94, "slope_cm-1_per_GPa": 1.5, "kinetic_energy_and_motion": "Sm 70%, Se 28%"}, {"frequency_cm-1": 214, "symmetry": "B1u", "allowed_in": "infrared", "gruneisen_parameter": 2.57, "slope_cm-1_per_GPa": 4.8, "kinetic_energy_and_motion": "O 53%, Si 34%; shifts SiO₄ groups"}, {"frequency_cm-1": 227, "symmetry": "B2g", "allowed_in": "Raman", "gruneisen_parameter": 1.86, "slope_cm-1_per_GPa": 3.7, "kinetic_energy_and_motion": "O 54%, Si 37%; shifts SiO₄ groups"}, {"frequency_cm-1": 228, "symmetry": "B2u", "allowed_in": "infrared", "gruneisen_parameter": 2.48, "slope_cm-1_per_GPa": 4.9, "kinetic_energy_and_motion": "O 47%, Si 33%, Sm 19%; shifts SiO₄ groups"}, {"frequency_cm-1": 234, "symmetry": "B2g", "allowed_in": "Raman", "gruneisen_parameter": 2.0, "slope_cm-1_per_GPa": 4.1, "kinetic_energy_and_motion": "O 86%; turns SiO₄ groups"}, {"frequency_cm-1": 239, "symmetry": "B1g", "allowed_in": "Raman", "gruneisen_parameter": 2.56, "slope_cm-1_per_GPa": 5.3, "kinetic_energy_and_motion": "O 59%, Si 35%; shifts SiO₄ groups"}, {"frequency_cm-1": 253, "symmetry": "B1g", "allowed_in": "Raman", "gruneisen_parameter": 1.24, "slope_cm-1_per_GPa": 2.7, "kinetic_energy_and_motion": "O 85%; turns SiO₄ groups"}, {"frequency_cm-1": 256, "symmetry": "B1u", "allowed_in": "infrared", "gruneisen_parameter": 2.27, "slope_cm-1_per_GPa": 5.0, "kinetic_energy_and_motion": "O 57%, Si 18%, Sm 17%; shifts SiO₄ groups"}, {"frequency_cm-1": 258, "symmetry": "B3g", "allowed_in": "Raman", "gruneisen_parameter": 1.54, "slope_cm-1_per_GPa": 3.4, "kinetic_energy_and_motion": "O 73%"}, {"frequency_cm-1": 262, "symmetry": "B3u", "allowed_in": "infrared", "gruneisen_parameter": 2.11, "slope_cm-1_per_GPa": 4.8, "kinetic_energy_and_motion": "O 96%; turns SiO₄ groups"}, {"frequency_cm-1": 264, "symmetry": "Ag", "allowed_in": "Raman", "gruneisen_parameter": 1.54, "slope_cm-1_per_GPa": 3.5, "kinetic_energy_and_motion": "O 70%"}, {"frequency_cm-1": 265, "symmetry": "Au", "allowed_in": "neither Raman nor infrared", "gruneisen_parameter": 2.07, "slope_cm-1_per_GPa": 4.8, "kinetic_energy_and_motion": "O 97%; turns SiO₄ groups"}, {"frequency_cm-1": 273, "symmetry": "B2u", "allowed_in": "infrared", "gruneisen_parameter": 0.88, "slope_cm-1_per_GPa": 2.1, "kinetic_energy_and_motion": "O 68%, Si 26%; shifts SiO₄ groups"}, {"frequency_cm-1": 279, "symmetry": "Au", "allowed_in": "neither Raman nor infrared", "gruneisen_parameter": 2.07, "slope_cm-1_per_GPa": 5.0, "kinetic_energy_and_motion": "O 59%, Sm 27%; shifts SiO₄ groups"}, {"frequency_cm-1": 286, "symmetry": "B3u", "allowed_in": "infrared", "gruneisen_parameter": 2.1, "slope_cm-1_per_GPa": 5.2, "kinetic_energy_and_motion": "O 58%, Sm 25%; shifts SiO₄ groups"}, {"frequency_cm-1": 287, "symmetry": "B1u", "allowed_in": "infrared", "gruneisen_parameter": 1.87, "slope_cm-1_per_GPa": 4.7, "kinetic_energy_and_motion": "O 96%; turns SiO₄ groups"}, {"frequency_cm-1": 289, "symmetry": "B2g", "allowed_in": "Raman", "gruneisen_parameter": 2.43, "slope_cm-1_per_GPa": 6.1, "kinetic_energy_and_motion": "O 95%; turns SiO₄ groups"}, {"frequency_cm-1": 298, "symmetry": "B1g", "allowed_in": "Raman", "gruneisen_parameter": 2.2, "slope_cm-1_per_GPa": 5.7, "kinetic_energy_and_motion": "O 84%; turns SiO₄ groups"}, {"frequency_cm-1": 315, "symmetry": "B2u", "allowed_in": "infrared", "gruneisen_parameter": 1.94, "slope_cm-1_per_GPa": 5.3, "kinetic_energy_and_motion": "O 85%; turns SiO₄ groups"}, {"frequency_cm-1": 319, "symmetry": "Ag", "allowed_in": "Raman", "gruneisen_parameter": 1.76, "slope_cm-1_per_GPa": 4.9, "kinetic_energy_and_motion": "O 88%; stretches Sm–O"}, {"frequency_cm-1": 320, "symmetry": "B3g", "allowed_in": "Raman", "gruneisen_parameter": 1.81, "slope_cm-1_per_GPa": 5.0, "kinetic_energy_and_motion": "O 87%; stretches Sm–O"}, {"frequency_cm-1": 321, "symmetry": "B2g", "allowed_in": "Raman", "gruneisen_parameter": 2.05, "slope_cm-1_per_GPa": 5.7, "kinetic_energy_and_motion": "O 73%, Si 24%; shifts SiO₄ groups"}, {"frequency_cm-1": 343, "symmetry": "B1g", "allowed_in": "Raman", "gruneisen_parameter": 2.11, "slope_cm-1_per_GPa": 6.3, "kinetic_energy_and_motion": "O 76%, Si 21%; stretches Sm–O"}, {"frequency_cm-1": 362, "symmetry": "Ag", "allowed_in": "Raman", "gruneisen_parameter": 1.24, "slope_cm-1_per_GPa": 3.9, "kinetic_energy_and_motion": "O 94%; bends SiO₄ groups"}, {"frequency_cm-1": 362, "symmetry": "B3g", "allowed_in": "Raman", "gruneisen_parameter": 1.15, "slope_cm-1_per_GPa": 3.6, "kinetic_energy_and_motion": "O 95%; bends SiO₄ groups"}, {"frequency_cm-1": 367, "symmetry": "B1u", "allowed_in": "infrared", "gruneisen_parameter": 1.9, "slope_cm-1_per_GPa": 6.0, "kinetic_energy_and_motion": "O 98%; turns SiO₄ groups"}, {"frequency_cm-1": 375, "symmetry": "B2u", "allowed_in": "infrared", "gruneisen_parameter": 1.98, "slope_cm-1_per_GPa": 6.5, "kinetic_energy_and_motion": "O 96%; turns SiO₄ groups"}, {"frequency_cm-1": 377, "symmetry": "Au", "allowed_in": "neither Raman nor infrared", "gruneisen_parameter": 0.74, "slope_cm-1_per_GPa": 2.4, "kinetic_energy_and_motion": "O 99%; bends SiO₄ groups"}, {"frequency_cm-1": 394, "symmetry": "B3u", "allowed_in": "infrared", "gruneisen_parameter": 0.77, "slope_cm-1_per_GPa": 2.6, "kinetic_energy_and_motion": "O 98%; bends SiO₄ groups"}, {"frequency_cm-1": 422, "symmetry": "B1u", "allowed_in": "infrared", "gruneisen_parameter": -0.07, "slope_cm-1_per_GPa": -0.3, "kinetic_energy_and_motion": "O 77%, Si 21%; bends SiO₄ groups"}, {"frequency_cm-1": 443, "symmetry": "B2u", "allowed_in": "infrared", "gruneisen_parameter": 0.23, "slope_cm-1_per_GPa": 0.9, "kinetic_energy_and_motion": "O 79%, Si 20%; bends SiO₄ groups"}, {"frequency_cm-1": 455, "symmetry": "B3g", "allowed_in": "Raman", "gruneisen_parameter": 1.2, "slope_cm-1_per_GPa": 4.8, "kinetic_energy_and_motion": "O 98%; bends SiO₄ groups"}, {"frequency_cm-1": 457, "symmetry": "B2g", "allowed_in": "Raman", "gruneisen_parameter": 0.13, "slope_cm-1_per_GPa": 0.5, "kinetic_energy_and_motion": "O 81%, Si 18%; bends SiO₄ groups"}, {"frequency_cm-1": 465, "symmetry": "B1g", "allowed_in": "Raman", "gruneisen_parameter": 0.13, "slope_cm-1_per_GPa": 0.5, "kinetic_energy_and_motion": "O 79%, Si 18%; bends SiO₄ groups"}, {"frequency_cm-1": 473, "symmetry": "Ag", "allowed_in": "Raman", "gruneisen_parameter": 1.23, "slope_cm-1_per_GPa": 5.0, "kinetic_energy_and_motion": "O 100%; bends SiO₄ groups"}, {"frequency_cm-1": 506, "symmetry": "Au", "allowed_in": "neither Raman nor infrared", "gruneisen_parameter": 1.18, "slope_cm-1_per_GPa": 5.2, "kinetic_energy_and_motion": "O 97%; bends SiO₄ groups"}, {"frequency_cm-1": 520, "symmetry": "Au", "allowed_in": "neither Raman nor infrared", "gruneisen_parameter": 0.53, "slope_cm-1_per_GPa": 2.4, "kinetic_energy_and_motion": "O 74%, Si 24%; bends SiO₄ groups"}, {"frequency_cm-1": 528, "symmetry": "B1u", "allowed_in": "infrared", "gruneisen_parameter": 0.62, "slope_cm-1_per_GPa": 2.9, "kinetic_energy_and_motion": "O 72%, Si 27%; bends SiO₄ groups"}, {"frequency_cm-1": 530, "symmetry": "B3u", "allowed_in": "infrared", "gruneisen_parameter": 0.55, "slope_cm-1_per_GPa": 2.5, "kinetic_energy_and_motion": "O 72%, Si 27%; bends SiO₄ groups"}, {"frequency_cm-1": 532, "symmetry": "B3u", "allowed_in": "infrared", "gruneisen_parameter": 1.25, "slope_cm-1_per_GPa": 5.8, "kinetic_energy_and_motion": "O 98%; bends SiO₄ groups"}, {"frequency_cm-1": 551, "symmetry": "B2u", "allowed_in": "infrared", "gruneisen_parameter": 0.72, "slope_cm-1_per_GPa": 3.4, "kinetic_energy_and_motion": "O 84%; bends SiO₄ groups"}, {"frequency_cm-1": 557, "symmetry": "B3g", "allowed_in": "Raman", "gruneisen_parameter": 0.63, "slope_cm-1_per_GPa": 3.0, "kinetic_energy_and_motion": "O 77%, Si 21%; bends SiO₄ groups"}, {"frequency_cm-1": 559, "symmetry": "Ag", "allowed_in": "Raman", "gruneisen_parameter": 0.66, "slope_cm-1_per_GPa": 3.2, "kinetic_energy_and_motion": "O 77%, Si 22%; bends SiO₄ groups"}, {"frequency_cm-1": 561, "symmetry": "B2g", "allowed_in": "Raman", "gruneisen_parameter": 0.66, "slope_cm-1_per_GPa": 3.2, "kinetic_energy_and_motion": "O 83%, Si 16%; bends SiO₄ groups"}, {"frequency_cm-1": 585, "symmetry": "B1g", "allowed_in": "Raman", "gruneisen_parameter": 0.79, "slope_cm-1_per_GPa": 4.0, "kinetic_energy_and_motion": "O 85%; bends SiO₄ groups"}, {"frequency_cm-1": 832, "symmetry": "Au", "allowed_in": "neither Raman nor infrared", "gruneisen_parameter": 0.56, "slope_cm-1_per_GPa": 4.1, "kinetic_energy_and_motion": "O 98%; stretches Si–O symmetrically"}, {"frequency_cm-1": 832, "symmetry": "B1u", "allowed_in": "infrared", "gruneisen_parameter": 0.57, "slope_cm-1_per_GPa": 4.1, "kinetic_energy_and_motion": "O 60%, Si 40%; stretches Si–O antisymmetrically"}, {"frequency_cm-1": 840, "symmetry": "B3g", "allowed_in": "Raman", "gruneisen_parameter": 0.58, "slope_cm-1_per_GPa": 4.2, "kinetic_energy_and_motion": "O 96%; stretches Si–O symmetrically"}, {"frequency_cm-1": 843, "symmetry": "B3u", "allowed_in": "infrared", "gruneisen_parameter": 0.59, "slope_cm-1_per_GPa": 4.3, "kinetic_energy_and_motion": "O 99%; stretches Si–O symmetrically"}, {"frequency_cm-1": 844, "symmetry": "Ag", "allowed_in": "Raman", "gruneisen_parameter": 0.59, "slope_cm-1_per_GPa": 4.3, "kinetic_energy_and_motion": "O 99%; stretches Si–O symmetrically"}, {"frequency_cm-1": 848, "symmetry": "B2g", "allowed_in": "Raman", "gruneisen_parameter": 0.59, "slope_cm-1_per_GPa": 4.3, "kinetic_energy_and_motion": "O 60%, Si 40%; stretches Si–O antisymmetrically"}, {"frequency_cm-1": 858, "symmetry": "B2u", "allowed_in": "infrared", "gruneisen_parameter": 0.56, "slope_cm-1_per_GPa": 4.2, "kinetic_energy_and_motion": "O 62%, Si 38%; stretches Si–O antisymmetrically"}, {"frequency_cm-1": 869, "symmetry": "B1g", "allowed_in": "Raman", "gruneisen_parameter": 0.58, "slope_cm-1_per_GPa": 4.4, "kinetic_energy_and_motion": "O 62%, Si 38%; stretches Si–O antisymmetrically"}, {"frequency_cm-1": 918, "symmetry": "B3g", "allowed_in": "Raman", "gruneisen_parameter": 0.61, "slope_cm-1_per_GPa": 4.9, "kinetic_energy_and_motion": "O 59%, Si 41%; stretches Si–O antisymmetrically"}, {"frequency_cm-1": 919, "symmetry": "B1u", "allowed_in": "infrared", "gruneisen_parameter": 0.68, "slope_cm-1_per_GPa": 5.4, "kinetic_energy_and_motion": "O 55%, Si 44%; stretches Si–O antisymmetrically"}, {"frequency_cm-1": 925, "symmetry": "Au", "allowed_in": "neither Raman nor infrared", "gruneisen_parameter": 0.64, "slope_cm-1_per_GPa": 5.1, "kinetic_energy_and_motion": "O 55%, Si 45%; stretches Si–O antisymmetrically"}, {"frequency_cm-1": 925, "symmetry": "B2g", "allowed_in": "Raman", "gruneisen_parameter": 0.62, "slope_cm-1_per_GPa": 5.0, "kinetic_energy_and_motion": "O 53%, Si 47%; stretches Si–O antisymmetrically"}, {"frequency_cm-1": 928, "symmetry": "B1g", "allowed_in": "Raman", "gruneisen_parameter": 0.64, "slope_cm-1_per_GPa": 5.1, "kinetic_energy_and_motion": "O 54%, Si 46%; stretches Si–O antisymmetrically"}, {"frequency_cm-1": 931, "symmetry": "Ag", "allowed_in": "Raman", "gruneisen_parameter": 0.62, "slope_cm-1_per_GPa": 5.0, "kinetic_energy_and_motion": "O 57%, Si 43%; stretches Si–O antisymmetrically"}, {"frequency_cm-1": 933, "symmetry": "B3u", "allowed_in": "infrared", "gruneisen_parameter": 0.63, "slope_cm-1_per_GPa": 5.1, "kinetic_energy_and_motion": "O 55%, Si 44%; stretches Si–O antisymmetrically"}, {"frequency_cm-1": 967, "symmetry": "B2u", "allowed_in": "infrared", "gruneisen_parameter": 0.65, "slope_cm-1_per_GPa": 5.5, "kinetic_energy_and_motion": "O 54%, Si 45%; stretches Si–O antisymmetrically"}], "bulk_modulus_GPa": 115, "percent_change_of_axes_for_1_percent_of_volume": {"a": 0.33, "b": 0.31, "c": 0.36}}, "structure": {"cell": {"a": 6.123, "b": 7.093, "c": 10.937}, "sites": [["Sm", "4c", 0.1079, 0.25, 0], ["Sm", "4d", 0.3705, 0.5332, 0.25], ["Si", "4c", 0.612, 0.25, 0], ["O", "8e", 0.2285, 0.573, 0.0323], ["O", "8e", 0.449, 0.2362, 0.6185], ["Se", "4d", 0.0773, 0.8842, 0.25]], "relaxed_in": "r²SCAN", "starting_structure": "a calculated one from the Materials Project"}, "ground_state": {"method": "r²SCAN", "program": "our DFT code", "energy_above_hull_meV_per_atom": 0, "magnetic_order_without_4f_moments": "none"}, "notes_on_the_results": {"notes": ["A separate calculation of its harmonic spectrum, by frozen waves, found no imaginary mode at its own wavevectors."]}, "run_times": {"this_property": ["Our DFT code, r²SCAN relaxation in a fixed cell, 6 runs (32 atoms, 90 k-points): from 37 s (5 steps) to 58 s (4 steps) on 16 vCPUs, summing to 4.5 min.", "Our DFT code, r²SCAN DFPT Γ-point phonons with their ground state, 3 runs (32 atoms, 24 k-points): 11 to 18 min each on 16 vCPUs (Intel Xeon), summing to 42 min.", "Together these used 12 vCPU-hours."]}}